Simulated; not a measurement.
{"formula": "Ti8FeAg3", "space_group": "P4/mmm", "property": "optical response and colour of a metal", "method": {"name": "r²SCAN", "program": "dft", "known_error": "In our tests on 21 metals, its reflectance near 633 nm missed the measured one by 4 percentage points in the median, but by 19 to 28 in copper, TiN and AuAl₂, and in an earlier test by 38 in VN."}, "notes": ["The spectrum is that of independent particles, without local fields or spin–orbit coupling. The free electrons' damping isn't calculated, but taken as 0.1 eV. The transitions between bands are smeared by 0.1 eV, and their lifetimes, which would smooth peaks and dips, are left out.", "A reflectance is a flat surface's at normal incidence, and the colour is that of its mirror reflection in daylight. They and ε are means over polarisations. The film is free-standing and has that mean ε, and the sunlight is AM1.5G. The sphere is far smaller than the wavelength, and a value for a range is a mean over photon energy.", "r²SCAN puts the filled d bands of Ag too high, so any transitions from them begin too low, in a true metal by some tenths of an eV.", "The lowest plasmon is taken as the first energy at which ε₁ rises through zero with an ε₂ under 2, or under 5 if that zero is sharp. The strongest peak of energy loss can lie far higher. Over 8 eV ε₁ often grazes zero, so the plasmon can be many eV wide, and another zero could have counted. Its energy hasn't been tested against measurement.", "The remaining notes are on the crystal's structure and ground state.", "r²SCAN puts the magnetic metals Cr, Fe and Co too low in energy beside many of their compounds, so one that has been made can seem unstable, most of all where that element is among its competing phases."], "structure": {"cell": {"a": 2.946, "c": 22.587}, "sites": [["Ti", "2g", 0, 0, 0.1481], ["Ti", "2g", 0, 0, 0.3278], ["Ti", "2h", 0.5, 0.5, 0.065], ["Ti", "2h", 0.5, 0.5, 0.41], ["Fe", "1a", 0, 0, 0], ["Ag", "1b", 0, 0, 0.5], ["Ag", "2h", 0.5, 0.5, 0.238]], "relaxed_in": "r²SCAN", "starting_structure": "a guess, made by putting other elements into another crystal's structure, and relaxing or resizing it with learned potentials"}, "values": {"unscreened_plasma_energy_of_free_electrons_eV": 2.98, "least_unscreened_plasma_energy_over_polarisations_eV": 1.91, "polarisation_of_plasmon_and_onset": "across c", "lowest_plasmon_eV": 11.44, "interband_onset_eV": null, "reflectance_percent": {"450 nm": 58, "550 nm": 60, "633 nm": 61, "650 nm": 61}, "permittivity_at_633_nm": {"ε1": -0.09, "ε2": 31}, "interband_ε2": {"0.5 eV": 44, "0.75 eV": 38, "1 eV": 33, "1.25 eV": 33, "1.5 eV": 34, "2 eV": 30, "3 eV": 15, "5 eV": 6.8}, "plasmonic_quality_−ε1/ε2_at_633_nm": 0.0, "colour_CIELAB": {"L*": 82, "a*": -1, "b*": 2, "C*": 2}, "sunlight_absorbed_by_an_opaque_piece_percent": 40, "daylight_through_a_10_nm_film_percent": 16, "width_of_hyperbolic_range_eV": 0.0, "absorption_of_a_small_sphere_in_water_um2_per_um3": {"400 to 700 nm": 13, "700 to 1350 nm": 3.7}, "mean_interband_ε2_from_800_to_2500_nm": 35}, "ground_state": {"method": "r²SCAN", "program": "dft", "energy_above_hull_meV_per_atom": 11, "magnetic_order": "none"}, "notes_on_the_results": {"notes": ["The free electrons' plasma energy is 2.98 eV (3.4 across c and 1.9 along c). The plasmon is given for light polarised across c, where the crystal conducts best. That polarisation's ε₁ first rises through zero at 0.58 eV, but with an ε₂ of 46 that is too damped to count as a plasmon. The lowest zero that is sharp, or has little loss, is the plasmon at 11.44 eV.", "For light polarised across c, the ε₂ of the transitions between bands is already over 1 at 0.3 eV, the lowest energy that is looked at, so no onset is given. A clear window, in which it stays under 1 just above the plasmon, is looked for only where the plasmon lies under 5 eV.", "At 633 nm, by axis, ε is 1.0 + 34i across c and −2.4 + 25i along c. Depending on the polarisation, it reflects 61% across c and 59% along c, a contrast of 2 points.", "The absorption of a small sphere of it in water has no strong, clear peak between 0.5 and 5 eV, but rises to 78 μm² per μm³ by 5 eV. The sphere's plasmon needs ε₁ near −3.5 and a small ε₂.", "From 1.77 eV to 2.01 eV, ε₁ is negative for one polarisation and positive for another, and that is the widest of several such stretches. But to count as hyperbolic it has to be larger in size than ε₂ in both, and no such range is 0.05 eV wide. Within that stretch it comes nearest at 1.90 eV, where ε is 2.3 + 34i across c and −1.9 + 27i along c."]}, "run_times": {"this_property": ["r²SCAN single point with independent-particle optics (12 atoms, 324 k-points, 191 bands, k·p interpolation between the k-points): 4.8 min on 4 vCPUs (Intel Xeon)."]}}